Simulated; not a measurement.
{"material": "amorphous SiO₂/largely crystalline HfO₂ with an oxide layer of 50% Dy and 50% Mg", "family": "dipole layers between amorphous silica and largely crystalline hafnia", "design": {"dopant": "Mg", "codopant": "Dy", "share": 50}, "added_cations_1e14_per_cm2": {"Dy": 3.63, "Mg": 3.63}, "method": "Learned potentials made this structure. NEP89 quenched the two films, and PET-MAD relaxed them, and then, with every mass set to 25 u, melted the middle of the stack at 5000 K, held it at 3200 K for 4.5 ps, cooled it to 1400 K in 9 ps and then to 100 K, and relaxed it. r²SCAN in our DFT code at 500 eV (PAW, Γ point, dipole correction) then relaxed it for up to 12 steps, towards 0.12 eV/Å. Atoms tagged 0 stayed where the potentials put them, and those tagged 2 moved as one body. The undoped stacks' and crystalline oxides' values were calculated beforehand in our DFT code, with the same PAW files. A threshold shift is the vacuum step of a blank, which is the same stack with a layer of HfO₂, less this stack's. The learned potential is poor for open 4f shells, so it melted Y in place of Dy, and only the DFT relaxation tells the two apart. There Dy is trivalent, with its 4f electrons held in the core, so their levels are left out of the gap.", "check_against_measurements": "This method missed its check: for six elements, differences between mean shifts were 0.32 V off, where 0.25 was allowed and predicting no change gives 0.44. That supports a large change's direction, and not its size. The other quantities are unchecked. Measured with Dy alone, in other stacks: about −0.25 V from a 1 nm cap, of which an unknown share reached the interface (Van Elshocht et al., Journal of Vacuum Science and Technology B 27, 209, 2009).", "limits": "There is no silicon channel, gate metal or fixed charge, and the layer was put at the interface by hand. The potentials have no explicit long-range electrostatics. PET-MAD's energies favour large dipoles more than r²SCAN's do, so it probably exaggerates differences between layers. The slab's free faces can set its gap. The melt's height is fixed by an assumed volume for each oxide, which the added thickness mostly repeats.", "note": "This is one small glass. Its step scatters from glass to glass by 0.6 to 1.2 V, depending on the layer, so only the mean of many is a prediction. A state's shares are as our DFT code divides it among the atoms, and another division would give other shares.", "caution": "Some of these results are doubtful; see the notes after them.", "zero_of_the_shifts": "The blank only adds HfO₂ to HfO₂, which should shift nothing, yet its vacuum step lies 0.26 ± 0.05 V from that of the stack with no layer, for an unknown cause. So the zero of these shifts is unsure by about that much, and those from the blank were mostly more negative than the measured ones.", "threshold_shift_of_all_cells_V": {"mean": -0.388, "standard_error": 0.078, "cells": 128, "mean_from_the_stack_with_no_layer": -0.124}, "r2SCAN": {"vacuum_step_hafnia_less_silica_eV": -2.132, "slab_gap_eV": 3.613, "highest_filled_state_shares": {"Si": 0.04, "O": 0.95, "Hf": 0.0, "Dy": 0.01, "Mg": 0.0}, "lowest_empty_state_shares": {"Si": 0.0, "O": 0.46, "Hf": 0.52, "Dy": 0.02, "Mg": 0.0}, "threshold_shift_V": 0.28, "largest_force_left_eV_per_angstrom": 0.067, "dopants": {"Dy": {"effective_coordination_number": 4.89, "oxygen_bond_angstrom": 2.22, "share_of_its_oxygens_on_Si": 0.79, "share_of_its_oxygens_on_Hf": 0.32}, "Mg": {"effective_coordination_number": 3.92, "oxygen_bond_angstrom": 2.016, "share_of_its_oxygens_on_Si": 0.92, "share_of_its_oxygens_on_Hf": 0.15}}, "Si_O_Si_bridges": 36, "oxygens_on_one_Si": 24, "O_O_bonds": 0}, "structure_from_the_learned_potentials": {"cell_angstrom": [10.5, 10.5, 29.0], "elements": "Si Si Si O O O O O Si O O O O O O O O O Si O Si O O O Si O O O O O Si O Si O O Si Si O Si Si Si O O O Si O O O Si O O Si O Si Si O O O O O O O O Si O O O Si Si O Si Si Hf O O Hf Hf O Hf O O O O O O Hf O Hf O Hf Hf O O Hf Hf O O O O Hf O O Hf O O O O Hf Hf Hf O Hf O O O O O Hf O O O O O Hf O Hf Hf O Hf O O O Hf O Hf O O O O O Hf O O O Dy O Mg O Mg O O Dy O O O Dy O O Dy Mg O Mg", "tags": "101000110010010110110100101010110101100011110110011011010001100101011000122122212221121222221212122211121121112211112121112121221111222221211121111111111111111111", "positions_angstrom": [[4.861, 8.425, 11.534], [5.356, 6.507, 6.067], [5.543, 1.499, 9.388], [4.18, 5.397, 5.906], [1.628, 4.806, 5.834], [1.114, 8.47, 8.001], [6.653, 5.313, 11.7], [4.56, 6.993, 12.346], [8.049, 5.33, 6.278], [6.78, 2.412, 8.731], [4.891, 3.839, 17.45], [6.089, 2.103, 6.215], [2.906, 4.525, 8.13], [3.434, 2.64, 15.227], [0.042, 10.028, 6.202], [3.453, 9.316, 11.601], [9.717, 3.881, 18.955], [6.75, 5.894, 5.473], [2.999, 5.572, 9.452], [6.051, 9.238, 12.171], [1.043, 8.726, 6.408], [5.342, 8.015, 10.047], [2.514, 9.02, 5.849], [9.442, 9.755, 8.535], [0.85, 1.675, 9.658], [4.476, 9.098, 7.753], [2.166, 0.76, 10.174], [7.927, 3.803, 6.787], [2.828, 2.219, 12.413], [8.487, 1.21, 6.984], [1.236, 6.169, 12.048], [4.53, 2.214, 10.471], [0.017, 8.71, 9.158], [1.3, 10.386, 12.733], [3.513, 2.834, 6.193], [2.948, 2.1, 10.81], [9.248, 2.994, 14.616], [0.571, 7.324, 5.748], [4.574, 1.642, 6.566], [4.758, 7.742, 8.587], [4.434, 8.49, 15.982], [0.755, 9.153, 10.493], [6.345, 0.26, 9.927], [9.381, 1.545, 15.459], [0.358, 5.767, 6.187], [1.741, 3.026, 10.071], [1.674, 7.755, 12.469], [5.62, 6.753, 7.649], [9.351, 6.058, 8.713], [1.75, 5.865, 10.496], [10.015, 1.431, 10.54], [4.083, 9.208, 6.172], [4.214, 5.131, 10.483], [0.817, 10.014, 16.532], [9.804, 0.37, 7.406], [9.617, 7.444, 9.5], [4.896, 7.964, 5.448], [0.142, 5.61, 7.808], [4.504, 1.344, 8.171], [8.09, 0.598, 12.181], [9.96, 9.17, 16.235], [0.369, 1.413, 8.111], [4.37, 0.25, 5.748], [5.081, 5.405, 11.883], [9.456, 5.36, 5.452], [1.865, 10.494, 15.485], [3.315, 7.041, 8.753], [1.787, 9.229, 11.734], [6.781, 10.46, 12.956], [8.207, 6.273, 7.599], [3.06, 4.377, 6.507], [7.349, 2.369, 7.195], [6.475, 7.67, 18.163], [9.864, 5.193, 23.496], [6.367, 8.0, 23.552], [8.194, 10.425, 19.471], [1.117, 9.151, 23.121], [9.866, 10.443, 23.497], [8.114, 3.9, 23.125], [0.605, 0.787, 17.604], [1.116, 7.681, 21.73], [1.114, 5.157, 21.538], [2.864, 5.193, 23.492], [9.915, 1.027, 19.962], [6.48, 1.774, 16.151], [2.866, 1.318, 22.022], [9.618, 3.908, 15.929], [8.118, 9.15, 23.125], [6.362, 2.75, 23.552], [6.365, 1.314, 22.027], [1.115, 3.901, 23.12], [8.113, 2.43, 21.739], [8.207, 6.502, 17.903], [2.866, 6.567, 22.022], [8.217, 5.167, 19.472], [4.624, 10.406, 21.539], [8.069, 9.072, 17.907], [2.866, 8.003, 23.547], [4.621, 5.158, 21.54], [4.616, 3.901, 23.122], [6.618, 3.886, 19.251], [2.81, 6.254, 19.842], [1.126, 10.328, 19.493], [8.116, 7.68, 21.736], [5.583, 1.054, 13.334], [6.004, 8.147, 16.253], [8.115, 5.154, 21.542], [2.834, 7.534, 18.167], [9.875, 7.774, 18.063], [3.227, 2.772, 17.284], [4.618, 7.682, 21.734], [9.863, 1.315, 22.025], [3.302, 7.276, 16.0], [1.319, 3.434, 17.571], [6.12, 9.115, 19.467], [6.468, 6.346, 19.903], [8.115, 10.405, 21.542], [6.254, 2.258, 18.058], [6.365, 5.191, 23.499], [4.132, 9.108, 14.523], [4.689, 6.574, 18.14], [1.055, 6.404, 17.914], [1.114, 10.406, 21.538], [9.98, 2.576, 17.37], [9.869, 8.003, 23.548], [4.415, 10.259, 19.385], [4.619, 9.151, 23.123], [1.113, 2.43, 21.731], [1.188, 4.882, 19.262], [10.184, 5.938, 12.24], [6.357, 1.091, 19.818], [9.917, 6.329, 19.88], [6.367, 6.565, 22.026], [4.616, 2.432, 21.733], [9.865, 6.566, 22.024], [6.366, 10.441, 23.501], [2.867, 10.444, 23.491], [8.229, 1.418, 18.022], [2.864, 2.753, 23.546], [10.172, 2.88, 13.288], [4.727, 4.994, 19.346], [2.742, 1.021, 19.903], [9.866, 2.753, 23.55], [7.824, 3.488, 13.981], [3.216, 0.526, 13.909], [4.655, 4.446, 13.147], [8.202, 0.525, 10.248], [7.397, 9.782, 14.253], [3.119, 7.162, 13.921], [3.042, 3.858, 19.216], [9.009, 4.896, 9.75], [8.677, 4.553, 11.808], [4.078, 9.188, 17.468], [1.313, 8.956, 17.737], [9.926, 9.039, 19.562], [5.792, 2.906, 14.404], [4.427, 1.302, 17.982], [2.849, 8.967, 19.68], [7.972, 10.429, 16.057], [2.828, 3.772, 13.583], [2.13, 5.502, 13.236], [10.108, 1.052, 12.517]]}, "structure_after_r2SCAN": {"cell_angstrom": [10.5, 10.5, 29.0], "elements": "Si Si Si O O O O O Si O O O O O O O O O Si O Si O O O Si O O O O O Si O Si O O Si Si O Si Si Si O O O Si O O O Si O O Si O Si Si O O O O O O O O Si O O O Si Si O Si Si Hf O O Hf Hf O Hf O O O O O O Hf O Hf O Hf Hf O O Hf Hf O O O O Hf O O Hf O O O O Hf Hf Hf O Hf O O O O O Hf O O O O O Hf O Hf Hf O Hf O O O Hf O Hf O O O O O Hf O O O Dy O Mg O Mg O O Dy O O O Dy O O Dy Mg O Mg", "tags": "101000110010010110110100101010110101100011110110011011010001100101011000122122212221121222221212122211121121112211112121112121221111222221211121111111111111111111", "positions_angstrom": [[4.897, 8.389, 11.503], [5.356, 6.507, 6.067], [5.555, 1.506, 9.383], [4.18, 5.397, 5.906], [1.628, 4.806, 5.834], [1.114, 8.47, 8.001], [6.664, 5.263, 11.629], [4.588, 6.943, 12.262], [8.049, 5.33, 6.278], [6.78, 2.412, 8.731], [5.074, 3.566, 17.166], [6.089, 2.103, 6.215], [2.906, 4.525, 8.13], [3.595, 2.512, 15.047], [0.042, 10.028, 6.202], [3.492, 9.302, 11.572], [9.95, 3.666, 18.727], [6.75, 5.894, 5.473], [2.992, 5.566, 9.423], [6.12, 9.172, 12.107], [1.043, 8.726, 6.408], [5.384, 8.002, 10.021], [2.514, 9.02, 5.849], [9.442, 9.755, 8.535], [0.849, 1.665, 9.648], [4.476, 9.098, 7.753], [2.189, 0.751, 10.11], [7.927, 3.803, 6.787], [2.834, 2.157, 12.346], [8.487, 1.21, 6.984], [1.214, 6.14, 11.982], [4.538, 2.248, 10.443], [0.017, 8.71, 9.158], [1.368, 10.335, 12.734], [3.513, 2.834, 6.193], [2.953, 2.097, 10.743], [9.356, 2.995, 14.412], [0.571, 7.324, 5.748], [4.574, 1.642, 6.566], [4.758, 7.742, 8.587], [4.692, 8.191, 15.662], [0.753, 9.16, 10.493], [6.364, 0.298, 9.985], [9.687, 1.473, 15.062], [0.358, 5.767, 6.187], [1.727, 3.022, 10.056], [1.72, 7.708, 12.4], [5.62, 6.753, 7.649], [9.351, 6.058, 8.713], [1.729, 5.844, 10.442], [10.034, 1.388, 10.548], [4.083, 9.208, 6.172], [4.208, 5.099, 10.432], [1.102, 9.834, 16.251], [9.804, 0.37, 7.406], [9.62, 7.442, 9.504], [4.896, 7.964, 5.448], [0.142, 5.61, 7.808], [4.504, 1.344, 8.171], [8.194, 0.431, 12.278], [10.307, 8.977, 15.798], [0.369, 1.413, 8.111], [4.37, 0.25, 5.748], [5.097, 5.363, 11.801], [9.456, 5.36, 5.452], [2.275, 10.481, 15.448], [3.315, 7.041, 8.753], [1.815, 9.191, 11.705], [6.798, 10.375, 12.952], [8.207, 6.273, 7.599], [3.06, 4.377, 6.507], [7.349, 2.369, 7.195], [6.685, 7.449, 17.769], [10.098, 4.965, 23.153], [6.602, 7.772, 23.209], [8.398, 10.16, 19.122], [1.352, 8.923, 22.778], [10.1, 10.215, 23.154], [8.349, 3.673, 22.782], [0.678, 0.542, 17.315], [1.35, 7.453, 21.387], [1.348, 4.929, 21.195], [3.099, 4.966, 23.149], [10.144, 0.796, 19.642], [6.84, 1.714, 15.845], [3.1, 1.09, 21.679], [9.647, 3.793, 15.814], [8.352, 8.922, 22.782], [6.597, 2.523, 23.21], [6.599, 1.086, 21.684], [1.349, 3.673, 22.777], [8.348, 2.202, 21.396], [8.434, 6.306, 17.56], [3.101, 6.339, 21.679], [8.44, 4.983, 19.131], [4.858, 10.179, 21.196], [8.299, 8.868, 17.477], [3.101, 7.776, 23.204], [4.855, 4.93, 21.197], [4.85, 3.673, 22.779], [6.874, 3.69, 18.885], [3.009, 6.032, 19.527], [1.345, 10.117, 19.167], [8.351, 7.452, 21.393], [5.645, 1.04, 13.205], [6.169, 7.56, 15.836], [8.349, 4.926, 21.199], [3.075, 7.308, 17.875], [10.103, 7.549, 17.697], [3.406, 2.465, 17.066], [4.852, 7.454, 21.391], [10.098, 1.087, 21.682], [3.452, 7.076, 15.764], [1.505, 3.203, 17.28], [6.437, 8.906, 19.138], [6.706, 6.145, 19.557], [8.349, 10.177, 21.199], [6.49, 2.044, 17.727], [6.599, 4.963, 23.156], [4.267, 8.912, 14.294], [4.901, 6.31, 17.852], [1.28, 6.197, 17.583], [1.348, 10.178, 21.195], [10.172, 2.401, 17.136], [10.103, 7.775, 23.205], [4.699, 10.015, 19.05], [4.854, 8.923, 22.78], [1.348, 2.202, 21.388], [1.402, 4.679, 18.946], [10.157, 6.014, 12.188], [6.587, 0.874, 19.501], [10.144, 6.134, 19.536], [6.601, 6.337, 21.683], [4.85, 2.204, 21.39], [10.099, 6.338, 21.681], [6.6, 10.213, 23.158], [3.101, 10.216, 23.148], [8.461, 1.179, 17.722], [3.098, 2.525, 23.203], [10.267, 3.008, 13.076], [4.966, 4.74, 19.016], [2.964, 0.822, 19.5], [10.1, 2.525, 23.206], [7.91, 3.452, 13.823], [3.42, 0.425, 13.695], [4.655, 4.423, 13.067], [8.236, 0.463, 10.312], [7.148, 9.678, 14.337], [3.146, 7.038, 13.762], [3.249, 3.646, 18.909], [9.02, 4.873, 9.715], [8.708, 4.563, 11.756], [4.511, 8.872, 17.193], [1.576, 8.769, 17.442], [10.131, 8.807, 19.194], [5.873, 2.911, 14.27], [4.718, 1.008, 17.614], [3.121, 8.757, 19.361], [8.402, 10.333, 15.745], [2.847, 3.708, 13.494], [2.102, 5.424, 13.14], [10.222, 1.061, 12.519]]}, "notes_on_the_results": {"known_limit": "Where our DFT code holds a lanthanide's 4f shell in the core, it uses pslibrary's PAW files with an added f projector. That projector was set by agreement with VASP, so a repeat in VASP isn't wholly independent. "}, "run_times": ["melt and quench of 2 cells with the learned potential PET-MAD, 64 runs (162 atoms): 2,444 to 7,464 s each on 4 vCPUs (AMD EPYC, Intel Xeon).", "r²SCAN relaxation in our DFT code, 128 runs (162 atoms): 111 to 1,557 s each on 16 vCPUs (AMD EPYC, Intel Xeon).", "HSE06 single point in our DFT code, 4 runs (162 atoms): 434 to 1,188 s each on 16 vCPUs (AMD EPYC, Intel Xeon)."]}